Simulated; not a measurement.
{"formula": "Li2FeV(PO4)2", "space_group": "P2_1/m", "property": "relaxed structure and formation energy", "method": {"name": "r²SCAN+U (U = 2.5 eV on Fe and 1 eV on V)", "program": "dft", "known_error": "On oxides and halides with a U in our tests, it missed measured formation enthalpies by 0.03 eV per atom and volumes by 1% on average. Its competing phases and elements may have used any of our builds. Put on one zero, their energies agreed within 0.13 meV per atom in nine of ten, but about one magnetic run in fifty ended in another state."}, "notes": ["A learned potential took the relaxation's first steps, and DFT finished it. No distortion of lower symmetry was looked for, except any that an order of spins or orbitals brings, so the crystal may be unstable against one.", "The hull is built from a list of measured and predicted phases of these elements, in the same method. Most of those were relaxed by a learned potential and then loosely by DFT, which in a few left the potential's cell as it was.", "The energies of the metals with a U, and of O₂, F₂ and Cl₂, each have a shift that is fitted to measured formation enthalpies.", "A label such as Li1 counts that element's sites, in the structure's order.", "The formation energy is relative to bcc Li, Fe's fitted energy, V's fitted energy, black P (measured enthalpies usually start from red P or else from white P, which lies higher) and O₂'s fitted energy.", "Our list of phases has no other structure of this formula, so none was compared.", "The relaxed crystal is itself among the listed phases, one from the Materials Project.", "In our tests on oxides, the gap in r²SCAN with a U missed measured ones by 0.5 eV on average, and was about as often too wide as too narrow.", "r²SCAN+U can choose the wrong magnetic order, or give one to a crystal that really has none."], "caution": "Some of these results are doubtful; see the notes after them.", "values": {"formation_energy_eV_per_atom": -2.45, "energy_above_hull_meV_per_atom": 7, "band_gap_eV": 2.32, "gap_is_direct": false, "least_direct_gap_eV": 2.44, "density_g_per_cm3": 3.54, "volume_Å3_per_atom": 10.41, "magnetic_order": "antiferromagnetic", "kind_of_order_is_decided_in_this_method": true, "net_moment_μB_per_formula_unit": 0.0, "dimensions_of_bonding": 3, "is_polar": false, "nearest_neighbours_Å": {"P–O": 1.52, "Fe–O": 2.07, "Li–O": 2.08, "V–O": 2.12}, "neighbours": {"Li1 and Li2": "6 O at 2.08 to 2.19 Å [LiO₆ octahedron, angles 71 to 109°]", "Fe": "6 O at 2.07 to 2.23 Å [FeO₆ octahedron, angles 67 to 119°]", "V": "6 O at 2.12 to 2.21 Å [VO₆ octahedron, angles 67 to 113°]", "P1 and P2": "4 O at 1.52 to 1.56 Å", "O1 and O3": "1 P at 1.52 to 1.54 Å, 2 Li at 2.08 to 2.16 Å and 1 V at 2.12 to 2.19 Å", "O2 and O4": "1 P at 1.52 to 1.54 Å, 1 Fe at 2.14 to 2.19 Å and 2 Li at 2.09 to 2.19 Å", "O5 and O6": "1 P at 1.56 Å, 1 Fe at 2.07 to 2.23 Å, 1 Li at 2.12 to 2.17 Å and 1 V at 2.14 to 2.21 Å"}, "shortest_distances_of_other_pairs_Å": {"Li–Li": 3.01, "Li–V": 3.23, "Li–Fe": 3.24, "Fe–V": 3.82}, "lowest_mixture_of_other_formulas": [{"formula": "LiFePO4", "space_group": "Pnma", "share_of_atoms": 0.5, "formation_energy_eV_per_atom": -2.363, "structure_is_from": "the Materials Project"}, {"formula": "LiVPO4", "space_group": "Cmcm", "share_of_atoms": 0.5, "formation_energy_eV_per_atom": -2.549, "structure_is_from": "the Materials Project"}], "energy_above_that_mixture_meV_per_atom": 7}, "structure": {"cell": {"a": 4.694, "b": 6.011, "c": 10.332, "beta": 90.22}, "sites": [["Li", "2a", 0, 0, 0], ["Li", "2d", 0.5, 0, 0.5], ["Fe", "2e", 0.0303, 0.25, 0.2779], ["V", "2e", 0.4826, 0.25, 0.7762], ["P", "2e", 0.5909, 0.25, 0.0916], ["P", "2e", 0.9181, 0.25, 0.592], ["O", "2e", 0.2425, 0.25, 0.5943], ["O", "2e", 0.2665, 0.25, 0.0958], ["O", "2e", 0.7117, 0.25, 0.953], ["O", "2e", 0.7919, 0.25, 0.4545], ["O", "4f", 0.2159, 0.5464, 0.3365], ["O", "4f", 0.2726, 0.5461, 0.8387]], "relaxed_in": "r²SCAN+U (U = 2.5 eV on Fe and 1 eV on V)", "before_relaxation": {"source": "a calculated one from the Materials Project", "space_group": "P2_1/m", "cell": {"a": 4.763, "b": 6.09, "c": 10.482, "beta": 90.16}, "sites": [["Li", "2a", 0, 0, 0], ["Li", "2d", 0.5, 0, 0.5], ["Fe", "2e", 0.0257, 0.25, 0.2785], ["V", "2e", 0.4845, 0.25, 0.7764], ["P", "2e", 0.5894, 0.25, 0.0927], ["P", "2e", 0.9192, 0.25, 0.5923], ["O", "2e", 0.2419, 0.25, 0.5946], ["O", "2e", 0.2669, 0.25, 0.0975], ["O", "2e", 0.7096, 0.25, 0.9549], ["O", "2e", 0.7936, 0.25, 0.4555], ["O", "4f", 0.2134, 0.5469, 0.3366], ["O", "4f", 0.2743, 0.5471, 0.8379]]}}, "notes_on_the_results": {"notes": ["Through its 6 O, Li1 shares edges with 2 Li, 2 Fe and 2 P, and corners with 4 V and 2 P. Through its 6 O, Li2 shares edges with 2 Li, 2 V and 2 P, and corners with 4 Fe and 2 P. Through its 6 O, Fe shares edges with 2 Li and 1 P, and corners with 4 Li, 4 V and 4 P. Through its 6 O, V shares edges with 2 Li and 1 P, and corners with 4 Li, 4 Fe and 4 P. Through its 4 O, P1 shares edges with 2 Li and 1 Fe, and corners with 2 Li, 1 Fe and 3 V. Through its 4 O, P2 shares edges with 2 Li and 1 V, and corners with 2 Li, 3 Fe and 1 V.", "Occupations of the d shells' natural orbitals, out of 1 for each spin, with U = 2.5 eV on Fe and 1 eV on V: Fe, majority 1.00 × 3, 0.99 × 2 and minority 0.99, 0.09 × 2, 0.04, 0.03; V, majority 0.99 × 3, 0.13, 0.12 and minority 0.11, 0.10, 0.04, 0.03 × 2.", "The electrons with a U may settle in several states, and this is the lowest that a search found in this cell.", "The band gap is indirect, from the zone-boundary point k = (0.5, 0.5, −0.5) to Γ. The least direct gap lies at a point near k = (0, 0.07, 0). Here k is in the reciprocal axes of the conventional cell."]}, "run_times": {"relaxation_and_ground_state": ["The learned potential PET-OMat, first guess at the structure, which DFT may not use (28 atoms): 10 s on 4 vCPUs (AMD EPYC).", "r²SCAN+U single point, 27 runs (spin-polarised): from 5 s (56 atoms, 12 k-points, light settings) to 58 s (28 atoms, 120 k-points) on 16 vCPUs, summing to 8.2 min.", "r²SCAN+U single point, 13 runs (28 atoms, light settings): from 19 s (24 k-points) to 46 s (24 k-points, spin-polarised) on 4 vCPUs (Intel Xeon), summing to 7.8 min.", "r²SCAN+U search for the lowest filling of the orbitals, 2 runs (28 atoms, 12 k-points, spin-polarised, light settings): 77 s to 4.4 min each on 4 vCPUs (Intel Xeon).", "r²SCAN+U relaxation (28 atoms, 36 k-points, spin-polarised, 6 steps): 24 s on 16 vCPUs (Intel Xeon).", "r²SCAN+U single point with band energies, 2 runs (28 atoms, 120 k-points, spin-polarised): 1.8 min (bands at 27 k-points) and 1.9 min (bands at 93 k-points) on 16 vCPUs (Intel Xeon).", "Together these used 4.2 vCPU-hours."]}}